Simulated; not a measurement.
{"formula": "Ca2Pd3ZnAl4", "space_group": "P-4m2", "property": "optical response and colour of a metal", "method": {"name": "r²SCAN", "program": "dft", "known_error": "In our tests on 21 metals, its reflectance near 633 nm missed the measured one by 4 percentage points in the median, but by 19 to 28 in copper, TiN and AuAl₂, and in an earlier test by 38 in VN."}, "notes": ["The spectrum is that of independent particles, without local fields or spin–orbit coupling. The free electrons' damping isn't calculated, but taken as 0.1 eV. The transitions between bands are smeared by 0.1 eV, and their lifetimes, which would smooth peaks and dips, are left out.", "A reflectance is a flat surface's at normal incidence, and the colour is that of its mirror reflection in daylight. They and ε are means over polarisations. The film is free-standing and has that mean ε, and the sunlight is AM1.5G. The sphere is far smaller than the wavelength, and a value for a range is a mean over photon energy.", "The lowest plasmon is taken as the first energy at which ε₁ rises through zero with an ε₂ under 2, or under 5 if that zero is sharp. The strongest peak of energy loss can lie far higher. Over 8 eV ε₁ often grazes zero, so the plasmon can be many eV wide, and another zero could have counted. Its energy hasn't been tested against measurement."], "values": {"unscreened_plasma_energy_of_free_electrons_eV": 5.4, "least_unscreened_plasma_energy_over_polarisations_eV": 4.44, "polarisation_of_plasmon_and_onset": "across c", "lowest_plasmon_eV": 13.12, "interband_onset_eV": null, "reflectance_percent": {"450 nm": 65, "550 nm": 73, "633 nm": 74, "650 nm": 75}, "permittivity_at_633_nm": {"ε1": -13, "ε2": 11}, "interband_ε2": {"0.5 eV": 119, "0.75 eV": 53, "1 eV": 37, "1.25 eV": 24, "1.5 eV": 16, "2 eV": 10, "3 eV": 4.1, "5 eV": 5.7}, "plasmonic_quality_−ε1/ε2_at_633_nm": 1.3, "colour_CIELAB": {"L*": 88, "a*": -3, "b*": 6, "C*": 7}, "sunlight_absorbed_by_an_opaque_piece_percent": 24, "daylight_through_a_10_nm_film_percent": 37, "width_of_hyperbolic_range_eV": 0.0, "absorption_of_a_small_sphere_in_water_um2_per_um3": {"400 to 700 nm": 32, "700 to 1350 nm": 2.9}, "mean_interband_ε2_from_800_to_2500_nm": 44}, "structure": {"cell": {"a": 4.3, "c": 10.28}, "sites": [["Ca", "2g", 0, 0.5, 0.2454], ["Pd", "1a", 0, 0, 0], ["Pd", "2g", 0, 0.5, 0.6297], ["Zn", "1b", 0.5, 0.5, 0], ["Al", "1c", 0.5, 0.5, 0.5], ["Al", "1d", 0, 0, 0.5], ["Al", "2g", 0, 0.5, 0.8712]], "relaxed_in": "r²SCAN", "starting_structure": "a calculated one from the Alexandria database"}, "ground_state": {"method": "r²SCAN", "program": "dft", "energy_above_hull_meV_per_atom": 75, "magnetic_order": "none"}, "notes_on_the_results": {"notes": ["The free electrons' plasma energy is 5.40 eV (5.8 across c and 4.4 along c). The plasmon is given for light polarised across c, where the crystal conducts best. With the transitions between bands, the lowest plasmon lies at 13.12 eV, where that polarisation's ε₁ rises through zero and ε₂, with the free electrons' part, is 0.87.", "Up to 8 eV, the mean ε₂ of the transitions between bands has a local peak of 6.1 at 4.2 eV. For light polarised across c, the ε₂ of the transitions between bands is already over 1 at 0.3 eV, the lowest energy that is looked at, so no onset is given. A clear window, in which it stays under 1 just above the plasmon, is looked for only where the plasmon lies under 5 eV.", "At 633 nm, depending on the polarisation, it reflects 71% across c and 80% along c, a contrast of 9 points.", "Between 0.5 and 5 eV, a small sphere of it in water absorbs with its most prominent peak at 3.14 eV, where its cross-section for each volume is 84 μm² per μm³ and ε is −2.5 + 3.4i for the polarisation that absorbs most. The sphere's plasmon needs ε₁ near −3.5 and a small ε₂.", "From 3.40 eV to 4.09 eV, ε₁ is negative for one polarisation and positive for another. But to count as hyperbolic it has to be larger in size than ε₂ in both, and no such range is 0.05 eV wide. Within that stretch it comes nearest at 3.60 eV, where ε is −1.4 + 4.6i across c and 1.1 + 5.2i along c."]}, "run_times": {"this_property": ["r²SCAN single point with independent-particle optics (10 atoms, 294 k-points, 147-point k-mesh for the optics, 134 bands, k·p interpolation between the k-points): 95 s on 4 vCPUs (AMD EPYC)."]}}